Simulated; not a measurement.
{"formula": "La4Bi2S9", "space_group": "Pnma", "property": "electric field gradients and quadrupole couplings", "method": {"name": "r²SCAN+rVV10", "program": "dft", "known_error": "In our tests on 74 crystals, 83 quadrupole couplings of various elements lay typically 10% from the measured ones, and within 25% four times in five, though small ones can be far off."}, "notes": ["The gradients are for atoms at rest. Vzz is the tensor's principal value of largest size. A coupling is the size of eQVzz/h, for the isotope's tabulated quadrupole moment Q (Stone, IAEA, INDC(NDS)-0833, 2021, and for Bi arXiv:2503.19488). A site's number counts its element's sites in the structure's order. The gradients are calculated with harder PAW data than usual, which can change the gradients at elements other than Bi by about a tenth.", "Spin–orbit coupling is left out, which can move the gradients at and beside Bi. In our tests it moved some heavy elements' by next to nothing, and Bi's in Bi₂Se₃ by over half."], "caution": "Some of these results are doubtful; see the notes after them.", "structure": {"cell": {"a": 28.467, "b": 4.025, "c": 12.907}, "sites": [["La", "4c", 0.0509, 0.25, 0.2444], ["La", "4c", 0.1866, 0.25, 0.1124], ["La", "4c", 0.3075, 0.25, 0.9319], ["La", "4c", 0.3206, 0.25, 0.2674], ["Bi", "4c", 0.0606, 0.25, 0.5742], ["Bi", "4c", 0.4344, 0.25, 0.4445], ["S", "4c", 0.1341, 0.25, 0.9013], ["S", "4c", 0.1453, 0.25, 0.322], ["S", "4c", 0.1574, 0.25, 0.598], ["S", "4c", 0.2558, 0.25, 0.7358], ["S", "4c", 0.2687, 0.25, 0.469], ["S", "4c", 0.3881, 0.25, 0.6286], ["S", "4c", 0.4396, 0.25, 0.2115], ["S", "4c", 0.4602, 0.25, 0.9049], ["S", "4c", 0.4987, 0.25, 0.6119]], "relaxed_in": "r²SCAN+rVV10", "starting_structure": "a calculated one from the Materials Project"}, "values": {"sites": {"La1": {"Vzz_1e21_V_per_m2": 4.66, "asymmetry": 0.21, "isotope": "139La", "quadrupole_coupling_size_MHz": 23.2, "highest_NQR_line_MHz": 4.95}, "La2": {"Vzz_1e21_V_per_m2": 5.73, "asymmetry": 0.39, "isotope": "139La", "quadrupole_coupling_size_MHz": 28.5, "highest_NQR_line_MHz": 6.02}, "La3": {"Vzz_1e21_V_per_m2": -8.39, "asymmetry": 0.64, "isotope": "139La", "quadrupole_coupling_size_MHz": 41.8, "highest_NQR_line_MHz": 8.57}, "La4": {"Vzz_1e21_V_per_m2": 5.54, "asymmetry": 0.5, "isotope": "139La", "quadrupole_coupling_size_MHz": 27.6, "highest_NQR_line_MHz": 5.76}, "Bi1": {"Vzz_1e21_V_per_m2": -3.93, "asymmetry": 0.09, "Vzz_axis": "towards a neighbouring S", "isotope": "209Bi", "quadrupole_coupling_size_MHz": 40.1, "highest_NQR_line_MHz": 6.68}, "Bi2": {"Vzz_1e21_V_per_m2": -13.0, "asymmetry": 0.8, "Vzz_axis": "towards a neighbouring S", "isotope": "209Bi", "quadrupole_coupling_size_MHz": 133, "highest_NQR_line_MHz": 21.0}, "S1": {"Vzz_1e21_V_per_m2": -6.02, "asymmetry": 0.04, "isotope": "33S", "quadrupole_coupling_size_MHz": 10.1, "highest_NQR_line_MHz": 5.05}, "S2": {"Vzz_1e21_V_per_m2": -1.96, "asymmetry": 0.42, "isotope": "33S", "quadrupole_coupling_size_MHz": 3.28, "highest_NQR_line_MHz": 1.69}, "S3": {"Vzz_1e21_V_per_m2": 3.61, "asymmetry": 0.23, "isotope": "33S", "quadrupole_coupling_size_MHz": 6.06, "highest_NQR_line_MHz": 3.06}, "S4": {"Vzz_1e21_V_per_m2": -3.23, "asymmetry": 0.08, "isotope": "33S", "quadrupole_coupling_size_MHz": 5.41, "highest_NQR_line_MHz": 2.71}, "S5": {"Vzz_1e21_V_per_m2": -2.13, "asymmetry": 0.11, "isotope": "33S", "quadrupole_coupling_size_MHz": 3.58, "highest_NQR_line_MHz": 1.79}, "S6": {"Vzz_1e21_V_per_m2": 4.08, "asymmetry": 0.4, "isotope": "33S", "quadrupole_coupling_size_MHz": 6.85, "highest_NQR_line_MHz": 3.52}, "S7": {"Vzz_1e21_V_per_m2": -8.43, "asymmetry": 0.1, "isotope": "33S", "quadrupole_coupling_size_MHz": 14.1, "highest_NQR_line_MHz": 7.09}, "S8": {"Vzz_1e21_V_per_m2": 2.23, "asymmetry": 0.72, "isotope": "33S", "quadrupole_coupling_size_MHz": 3.73, "highest_NQR_line_MHz": 2.02}, "S9": {"Vzz_1e21_V_per_m2": 1.43, "asymmetry": 0.94, "isotope": "33S", "quadrupole_coupling_size_MHz": 2.4, "highest_NQR_line_MHz": 1.37}}}, "ground_state": {"method": "r²SCAN+rVV10", "program": "dft", "energy_above_hull_meV_per_atom": 13, "magnetic_order": "none"}, "notes_on_the_results": {"notes": ["By Löwdin's projections, Bi1's p orbital along the axis of Vzz holds 0.73 electrons, and the two across it 0.71 each on average; Bi2's p orbital along the axis of Vzz holds 0.72 electrons, and the two across it 0.71 each on average. These counts move charge from anions to cations, so they compare only between sites with like neighbours, and to about 0.03 electron. In our tests an imbalance of under 0.2 electron followed the gradient poorly.", "Where the asymmetry is near 1, Vzz's sign and axis say little.", "The remaining notes are on the crystal's structure and ground state.", "Spin–orbit coupling narrows the gap in r²SCAN+rVV10 little, if at all. In our tests on such compounds of Pb, Bi or Po, that gap was typically 20 to 30% narrower than HSE06's, which may itself be too wide."]}, "run_times": {"this_property": ["r²SCAN+rVV10 single point with electric field gradients (60 atoms, 28 k-points, 800 eV cutoff): 3.6 min on 16 vCPUs (AMD EPYC).", "r²SCAN+rVV10 single point (60 atoms, 28 k-points): 2.0 min on 16 vCPUs (AMD EPYC).", "Together these used 90 vCPU-minutes."]}}